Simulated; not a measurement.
{"formula": "Mg2ZnO3", "space_group": "Cc", "property": "phonon spectrum", "method": {"name": "harmonic phonons by finite displacements in r²SCAN", "program": "The DFT code for the forces and phonopy 4.13 for the dynamical matrices, with our own scripts for the force constants, their interpolation and the sums", "known_error": "In our tests of r²SCAN on insulators without moments, the highest optical frequency at Γ, without any longitudinal shift, was typically 1.3% from the measured one (91 crystals) and the entropy at 298 K 1.2% (62), with nine in ten within about 6 and 4%, but one soft polar mode was 30% too low. Those tests had phonopy's usual interpolation, and not this one, which hasn't been tested against measurement. It's least sure for the softest sound waves, which it can make too stiff or too soft, and so for the displacements, above all in layers, chains or molecules."}, "notes": ["The force constants are from frozen waves at 6 distinct wavevectors, on a superlattice that is at least 11 Å across.", "The LO–TO splitting is from Born charges and ε∞ found by perturbation theory with r²SCAN.", "The optical frequencies at Γ are without the shift of the longitudinal modes.", "The sums over the modes are given whether or not the crystal survives to each temperature, and leave out anharmonicity and thermal expansion.", "An instability between the calculated wavevectors could be missed, as could a weak one to a uniform strain.", "The Debye temperature is that of a Debye spectrum with the same mean frequency, and can lie far from the usual one, which rests on the sound waves.", "Wavevectors q are in the reciprocal axes of the conventional cell. After ≡ comes the shortest equivalent one.", "The remaining notes are on the crystal's structure and ground state.", "The gap in r²SCAN is typically 20 to 30% too narrow, by our tests."], "caution": "The crystal's structure or ground state is in some doubt; see the notes after the results.", "values": {"has_imaginary_modes": false, "highest_frequency_cm-1": 680, "optical_frequencies_at_gamma_cm-1": [119, 120, 148, 168, 194, 203, 228, 251, 283, 286, 347, 367, 375, 384, 432, 432, 464, 472, 476, 482, 501, 514, 516, 523, 524, 527, 529, 529, 547, 548, 549, 552, 554], "highest_longitudinal_frequency_at_gamma_cm-1": 680, "frequencies_at_zone_boundary_cm-1": {"q = (1, 0, 0) ≡ (0, 1, 0)": [81, 90, 116, 119, 149, 161, 165, 180, 210, 220, 228, 267, 287, 289, 344, 358, 409, 423, 443, 457, 473, 482, 487, 507, 518, 518, 527, 528, 530, 531, 543, 547, 550, 554, 620, 643], "q = (0, 0, 1/2)": [89, 89, 90, 90, 147, 147, 208, 208, 236, 236, 257, 257, 292, 292, 356, 356, 404, 404, 450, 450, 475, 475, 493, 493, 516, 516, 525, 525, 527, 527, 546, 546, 550, 550, 639, 639], "q = (1/2, 1/2, 0)": [94, 116, 130, 149, 149, 155, 179, 195, 217, 233, 253, 257, 291, 296, 334, 360, 377, 400, 433, 460, 468, 471, 486, 499, 524, 526, 530, 532, 535, 537, 550, 553, 559, 562, 610, 648], "q = (1/2, 1/2, 1/2)": [114, 118, 122, 129, 142, 162, 164, 182, 200, 219, 225, 258, 284, 303, 315, 349, 402, 410, 443, 447, 460, 477, 495, 498, 525, 527, 529, 531, 534, 536, 542, 553, 572, 579, 611, 630], "q = (1, 0, 1/2) ≡ (0, 1, 1/2)": [127, 127, 143, 143, 161, 161, 185, 185, 220, 220, 246, 246, 295, 295, 342, 342, 366, 366, 444, 444, 470, 470, 489, 489, 528, 528, 530, 530, 538, 538, 558, 558, 589, 589, 614, 614]}, "dispersion_cm-1": {"(ζ, 0, 0)": {"ζ = 0": [0, 0, 0, 119, 120, 148, 168, 195, 203, 228, 252, 285, 286, 350, 367, 375, 384, 432, 432, 464, 472, 482, 501, 513, 516, 516, 523, 524, 527, 529, 545, 548, 549, 551, 554, 680], "ζ = 1/2*": [86, 88, 142, 145, 151, 157, 168, 185, 210, 250, 259, 263, 300, 302, 325, 363, 367, 404, 434, 457, 470, 478, 488, 497, 517, 524, 526, 526, 530, 536, 547, 552, 559, 594, 601, 644], "ζ = 1": [81, 90, 116, 119, 149, 161, 165, 180, 210, 220, 228, 267, 287, 289, 344, 358, 409, 423, 443, 457, 473, 482, 487, 507, 518, 518, 527, 528, 530, 531, 543, 547, 550, 554, 620, 643]}, "(0, ζ, 0)": {"ζ = 0": [0, 0, 0, 119, 120, 148, 168, 194, 204, 231, 251, 283, 286, 347, 368, 375, 384, 431, 436, 471, 476, 482, 495, 506, 514, 518, 523, 524, 527, 529, 546, 547, 548, 552, 554, 680], "ζ = 1/2*": [43, 84, 118, 122, 135, 151, 159, 186, 191, 227, 243, 251, 292, 330, 356, 367, 401, 423, 439, 467, 475, 482, 490, 504, 508, 523, 525, 529, 530, 536, 544, 546, 549, 553, 578, 668], "ζ = 1": [81, 90, 116, 119, 149, 161, 165, 180, 210, 220, 228, 267, 287, 289, 344, 358, 409, 423, 443, 457, 473, 482, 487, 507, 518, 518, 527, 528, 530, 531, 543, 547, 550, 554, 620, 643]}, "(0, 0, ζ)": {"ζ = 0": [0, 0, 0, 119, 120, 148, 169, 194, 203, 228, 251, 283, 286, 349, 367, 377, 384, 432, 462, 464, 472, 477, 490, 501, 515, 516, 523, 524, 527, 529, 546, 548, 549, 552, 554, 680], "ζ = 1/4*": [49, 49, 111, 113, 119, 151, 177, 192, 211, 246, 254, 265, 269, 347, 355, 385, 390, 407, 453, 455, 473, 478, 493, 493, 515, 516, 524, 524, 527, 528, 546, 547, 549, 551, 593, 669], "ζ = 1/2": [89, 89, 90, 90, 147, 147, 208, 208, 236, 236, 257, 257, 292, 292, 356, 356, 404, 404, 450, 450, 475, 475, 493, 493, 516, 516, 525, 525, 527, 527, 546, 546, 550, 550, 639, 639]}}, "density_of_states": {"bin_width_cm-1": 40, "percent_of_modes": [0, 1, 5, 10, 6, 7, 5, 3, 5, 5, 4, 9, 8, 22, 5, 3, 2]}, "mean_frequency_cm-1": 378, "mean_frequency_by_element_cm-1": {"Mg": 363, "Zn": 185, "O": 452}, "debye_temperature_of_the_mean_frequency_K": 725, "widest_gap_cm-1": 0, "zero_point_energy_meV_per_atom": 70.3, "vibrational_free_energy_meV_per_atom": {"50 K": 70, "100 K": 69, "200 K": 62, "298 K": 48, "600 K": -30, "1000 K": -189}, "vibrational_entropy_J_per_K_mol_atoms": {"50 K": 0.8, "100 K": 3.5, "200 K": 10.4, "298 K": 17.0, "600 K": 31.8, "1000 K": 43.9}, "isochoric_heat_capacity_J_per_K_mol_atoms": {"50 K": 2.0, "100 K": 6.3, "200 K": 14.1, "298 K": 18.6, "600 K": 23.0, "1000 K": 24.2}, "isochoric_specific_heat_at_298_K_J_per_g_K": 0.689, "mean_on_site_force_constant_N_per_m": {"Mg": 221, "Zn": 175, "O": 211}, "rms_displacement_along_one_axis_at_298_K_Å": {"Mg": 0.077, "Zn": 0.081, "O": 0.079}, "rms_displacement_along_one_axis_at_0_K_Å": {"Mg": 0.05, "Zn": 0.042, "O": 0.054}, "rms_displacement_by_axis_at_298_K_Å": {"Mg": {"a": 0.078, "b": 0.077, "c": 0.077}, "Zn": {"a": 0.08, "b": 0.08, "c": 0.082}, "O": {"a": 0.079, "b": 0.079, "c": 0.079}}}, "structure": {"cell": {"a": 5.581, "b": 9.655, "c": 5.591, "beta": 109.63}, "sites": [["Mg", "4a", 0, 0.0829, 0], ["Mg", "4a", 0.0025, 0.251, 0.5004], ["Zn", "4a", 0.0031, 0.416, 0.0025], ["O", "4a", 0.3751, 0.0837, 0.1251], ["O", "4a", 0.3763, 0.2515, 0.6271], ["O", "4a", 0.3798, 0.4159, 0.1264]], "relaxed_in": "r²SCAN", "starting_structure": "a calculated one from the Alexandria database"}, "ground_state": {"method": "r²SCAN", "program": "dft", "energy_above_hull_meV_per_atom": 94, "magnetic_order": "none"}, "notes_on_the_results": {"notes": ["For the interpolation, each force constant, apart from the dipoles' part, which is summed by Ewald's method, is shared among its pair's periodic images, with weights that fall as the seventh power of their distance, and the shares are then adjusted to meet Born and Huang's conditions of rotational invariance and zero stress. That leaves the modes at the superlattice's own wavevectors as they were calculated.", "The zone's boundary is listed only where a wave doubles the cell. The softest mode there has 63% of its kinetic energy on Zn, 22% on O and 15% on Mg. Zn moves furthest.", "The spectrum has no gap wider than 6 cm⁻¹.", "The dispersion's lines are in the reciprocal axes of the conventional cell, and run from Γ up to the wave that doubles the primitive cell. A point with * is interpolated, which is least sure for the lowest branches, and can make a real mode imaginary, or an imaginary one real. At ζ = 0 the longitudinal modes have their shift for that direction.", "The remaining notes are on the crystal's structure and ground state.", "Another structure of this formula, one from the Materials Project in space group P-3m1, lies 60 meV per atom below the crystal."]}, "run_times": {"this_property": ["r²SCAN single point, 37 runs (12 atoms, 128 k-points): 11 to 21 s each on 4 vCPUs (AMD EPYC), summing to 11 min.", "r²SCAN single point, 126 runs (24 atoms, 64 k-points): 8 to 14 s each on 16 vCPUs (AMD EPYC), summing to 25 min.", "r²SCAN DFPT permittivity and Born charges with their ground state (12 atoms, 4×4×4 k-mesh, further k-points of its own for the field's response): 18 s on 16 vCPUs (AMD EPYC).", "phonopy, phonon spectrum and thermal properties from given force constants (12 atoms): 4 s on 4 vCPUs (AMD EPYC).", "phonopy, phonon spectrum and thermal properties from given force constants (12 atoms): 25 s on 1 vCPU (Intel Xeon).", "phonopy, phonon density of states from given force constants (12 atoms): 10 s on 1 vCPU (Intel Xeon).", "phonopy, phonon dispersion from given force constants (12 atoms): 1 s on 1 vCPU (Intel Xeon).", "Together these used 7.4 vCPU-hours."]}}